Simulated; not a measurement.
{"series": "on bare TiN(100): MoO₂Cl₂ loses one Cl after another, the first as it arrives from the gas", "what_changes": "the number of ligands already lost", "about": "These values are gathered from the members' own records, and the series may have further members that aren't given here. A pair of members is compared in the methods that have both. The methods disagree on it if two put it in opposite orders, each by more than any stated margin, and it's otherwise too close to tell if one is within that margin. Signs are counted likewise. A percentage is null where the mean size is within the margin. Agreement between methods doesn't show that they're right.", "quantities": [{"quantity": "the barrier from the lowest earlier minimum on the surface to the saddle, in eV", "methods_and_checks": [{"for": ["0"], "about": "Plane-wave PAW DFT on slabs in the DFT code, with no zero-point terms. A learned potential proposed the structures, r²SCAN+rVV10 converged them, and any other method is a single point on those. This sort of step missed our check against measurements. Against 10 barriers from the gas to the dissociation of H₂, CH₄ and NH₃ on elemental metals, derived from experiments, r²SCAN+rVV10 was off by 0.34 eV on average (55% of their mean size), and too low in 9. Of 24 differences over 0.3 eV between those cases, r²SCAN+rVV10 had the right sign in 24, and was off by 0.26 eV (35%) on average. Most of the references are for a rigid face, where ours relaxes. That of H₂ on Ru is on the way in from the gas, where ours is a later saddle. No precursor was checked. RPBE has no dispersion term, so can put a state that dispersion binds, as it does a large adsorbed molecule, far too high. The methods' agreement is therefore also counted without it."}, {"for": ["1"], "about": "Plane-wave PAW DFT on slabs in the DFT code, with no zero-point terms. A learned potential proposed the structures, r²SCAN+rVV10 converged them, and any other method is a single point on those. This sort of step hasn't been checked against measurements. Where 17 of our saddles' energies from the gas were set against experiments, mostly for small molecules on silicon and metals, r²SCAN+rVV10 was off by 0.38 eV on average (70% of their mean size), and too low in 16. On the same structures the error was 0.30 eV (55%) in rev-vdW-DF2, 0.28 eV (51%) in RPBE. RPBE has no dispersion term, so can put a state that dispersion binds, as it does a large adsorbed molecule, far too high. The methods' agreement is therefore also counted without it."}], "members": [{"member": "0", "r²SCAN+rVV10": 0.87, "rev-vdW-DF2": 0.86, "RPBE": 0.77}, {"member": "1", "note": "Its own record lists a doubt.", "r²SCAN+rVV10": 1.22, "rev-vdW-DF2": 1.13, "RPBE": 1.17}], "agreement": {"margin": 0.03, "all methods but RPBE": {"on_each_member's_sign": {"agree": 2, "disagree": 0}, "on_each_pair's_order": {"agree": 1, "disagree": 0}}, "all methods": {"on_each_member's_sign": {"agree": 2, "disagree": 0}, "on_each_pair's_order": {"agree": 1, "disagree": 0}}, "rev-vdW-DF2 against r²SCAN+rVV10": {"on_each_member's_sign": {"agree": 2, "disagree": 0}, "on_each_pair's_order": {"agree": 1, "disagree": 0}, "mean_difference": -0.05, "mean_absolute_difference_as_percent_of_the_mean_size": 4.8, "mean_absolute_difference_in_changes_between_members_as_percent_of_their_mean_size": 22.9}, "RPBE against r²SCAN+rVV10": {"on_each_member's_sign": {"agree": 2, "disagree": 0}, "on_each_pair's_order": {"agree": 1, "disagree": 0}, "mean_difference": -0.075, "mean_absolute_difference_as_percent_of_the_mean_size": 7.2, "mean_absolute_difference_in_changes_between_members_as_percent_of_their_mean_size": 14.3}}}, {"quantity": "the largest rise on the whole way from the reactants to the products, any desorption included, in eV", "methods_and_checks": [{"for": ["0"], "about": "Plane-wave PAW DFT on slabs in the DFT code, with no zero-point terms. A learned potential proposed the structures, r²SCAN+rVV10 converged them, and any other method is a single point on those. This sort of step missed our check against measurements. Against 10 barriers from the gas to the dissociation of H₂, CH₄ and NH₃ on elemental metals, derived from experiments, r²SCAN+rVV10 was off by 0.34 eV on average (55% of their mean size), and too low in 9. Of 24 differences over 0.3 eV between those cases, r²SCAN+rVV10 had the right sign in 24, and was off by 0.26 eV (35%) on average. Most of the references are for a rigid face, where ours relaxes. That of H₂ on Ru is on the way in from the gas, where ours is a later saddle. No precursor was checked. RPBE has no dispersion term, so can put a state that dispersion binds, as it does a large adsorbed molecule, far too high. The methods' agreement is therefore also counted without it."}, {"for": ["1"], "about": "Plane-wave PAW DFT on slabs in the DFT code, with no zero-point terms. A learned potential proposed the structures, r²SCAN+rVV10 converged them, and any other method is a single point on those. This sort of step hasn't been checked against measurements. Where 17 of our saddles' energies from the gas were set against experiments, mostly for small molecules on silicon and metals, r²SCAN+rVV10 was off by 0.38 eV on average (70% of their mean size), and too low in 16. On the same structures the error was 0.30 eV (55%) in rev-vdW-DF2, 0.28 eV (51%) in RPBE. RPBE has no dispersion term, so can put a state that dispersion binds, as it does a large adsorbed molecule, far too high. The methods' agreement is therefore also counted without it."}], "members": [{"member": "0", "r²SCAN+rVV10": 0.87, "rev-vdW-DF2": 0.86, "RPBE": 0.77}, {"member": "1", "note": "Its own record lists a doubt.", "r²SCAN+rVV10": 1.22, "rev-vdW-DF2": 1.13, "RPBE": 1.17}], "agreement": {"margin": 0.03, "all methods but RPBE": {"on_each_member's_sign": {"agree": 2, "disagree": 0}, "on_each_pair's_order": {"agree": 1, "disagree": 0}}, "all methods": {"on_each_member's_sign": {"agree": 2, "disagree": 0}, "on_each_pair's_order": {"agree": 1, "disagree": 0}}, "rev-vdW-DF2 against r²SCAN+rVV10": {"on_each_member's_sign": {"agree": 2, "disagree": 0}, "on_each_pair's_order": {"agree": 1, "disagree": 0}, "mean_difference": -0.05, "mean_absolute_difference_as_percent_of_the_mean_size": 4.8, "mean_absolute_difference_in_changes_between_members_as_percent_of_their_mean_size": 22.9}, "RPBE against r²SCAN+rVV10": {"on_each_member's_sign": {"agree": 2, "disagree": 0}, "on_each_pair's_order": {"agree": 1, "disagree": 0}, "mean_difference": -0.075, "mean_absolute_difference_as_percent_of_the_mean_size": 7.2, "mean_absolute_difference_in_changes_between_members_as_percent_of_their_mean_size": 14.3}}}, {"quantity": "the reaction energy, in eV", "methods_and_checks": [{"for": ["0"], "about": "Plane-wave PAW DFT on slabs in the DFT code, with no zero-point terms. A learned potential proposed the structures, r²SCAN+rVV10 converged them, and any other method is a single point on those. This sort of step missed our check against measurements. Against 10 barriers from the gas to the dissociation of H₂, CH₄ and NH₃ on elemental metals, derived from experiments, r²SCAN+rVV10 was off by 0.34 eV on average (55% of their mean size), and too low in 9. Of 24 differences over 0.3 eV between those cases, r²SCAN+rVV10 had the right sign in 24, and was off by 0.26 eV (35%) on average. Most of the references are for a rigid face, where ours relaxes. That of H₂ on Ru is on the way in from the gas, where ours is a later saddle. No precursor was checked. RPBE has no dispersion term, so can put a state that dispersion binds, as it does a large adsorbed molecule, far too high. The methods' agreement is therefore also counted without it."}, {"for": ["1"], "about": "Plane-wave PAW DFT on slabs in the DFT code, with no zero-point terms. A learned potential proposed the structures, r²SCAN+rVV10 converged them, and any other method is a single point on those. This sort of step hasn't been checked against measurements. Where 17 of our saddles' energies from the gas were set against experiments, mostly for small molecules on silicon and metals, r²SCAN+rVV10 was off by 0.38 eV on average (70% of their mean size), and too low in 16. On the same structures the error was 0.30 eV (55%) in rev-vdW-DF2, 0.28 eV (51%) in RPBE. RPBE has no dispersion term, so can put a state that dispersion binds, as it does a large adsorbed molecule, far too high. The methods' agreement is therefore also counted without it."}], "members": [{"member": "0", "r²SCAN+rVV10": -4.26, "rev-vdW-DF2": -3.52, "RPBE": -2.02}, {"member": "1", "note": "Its own record lists a doubt.", "r²SCAN+rVV10": 0.37, "rev-vdW-DF2": 0.37, "RPBE": 0.38}], "agreement": {"margin": 0.03, "all methods but RPBE": {"on_each_member's_sign": {"agree": 2, "disagree": 0}, "on_each_pair's_order": {"agree": 1, "disagree": 0}}, "all methods": {"on_each_member's_sign": {"agree": 2, "disagree": 0}, "on_each_pair's_order": {"agree": 1, "disagree": 0}}, "rev-vdW-DF2 against r²SCAN+rVV10": {"on_each_member's_sign": {"agree": 2, "disagree": 0}, "on_each_pair's_order": {"agree": 1, "disagree": 0}, "mean_difference": 0.37, "mean_absolute_difference_as_percent_of_the_mean_size": 16.0, "mean_absolute_difference_in_changes_between_members_as_percent_of_their_mean_size": 16.0}, "RPBE against r²SCAN+rVV10": {"on_each_member's_sign": {"agree": 2, "disagree": 0}, "on_each_pair's_order": {"agree": 1, "disagree": 0}, "mean_difference": 1.12, "mean_absolute_difference_as_percent_of_the_mean_size": 48.6, "mean_absolute_difference_in_changes_between_members_as_percent_of_their_mean_size": 48.2}}}]}